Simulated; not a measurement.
{"formula": "C10H5Ag2N3O4", "space_group": "Cc", "property": "electric field gradients and quadrupole couplings", "method": {"name": "r²SCAN+rVV10", "program": "dft", "known_error": "In our tests on 74 crystals, 83 quadrupole couplings of various elements lay typically 10% from the measured ones, and within 25% four times in five, though small ones can be far off."}, "notes": ["The gradients are for atoms at rest. Vzz is the tensor's principal value of largest size. A coupling is the size of eQVzz/h, for the isotope's tabulated quadrupole moment Q (Stone, IAEA, INDC(NDS)-0833, 2021). A site's number counts its element's sites in the structure's order.", "Our tests had no ²H, and no ¹⁴N in a molecule. Where water or a CH₃, NH₃ or NH₄ group turns, a measured coupling is an average, and can be far smaller.", "The remaining notes are on the crystal's structure and ground state.", "r²SCAN+rVV10 puts Cu's and Ag's filled d levels too high, so such a compound's gap is typically 0.6 to 1.1 eV too narrow, and can close."], "caution": "Some of these results are doubtful; see the notes after them.", "values": {"sites": {"Ag1": {"Vzz_1e21_V_per_m2": -23.2, "asymmetry": 0.33}, "Ag2": {"Vzz_1e21_V_per_m2": -20.0, "asymmetry": 0.47}, "C1": {"Vzz_1e21_V_per_m2": 2.7, "asymmetry": 0.12}, "C2": {"Vzz_1e21_V_per_m2": -1.35, "asymmetry": 0.29}, "C3": {"Vzz_1e21_V_per_m2": 2.93, "asymmetry": 0.89}, "C4": {"Vzz_1e21_V_per_m2": 3.38, "asymmetry": 0.28}, "C5": {"Vzz_1e21_V_per_m2": 3.26, "asymmetry": 0.64}, "C6": {"Vzz_1e21_V_per_m2": -1.29, "asymmetry": 0.36}, "C7": {"Vzz_1e21_V_per_m2": 2.93, "asymmetry": 0.17}, "C8": {"Vzz_1e21_V_per_m2": -1.47, "asymmetry": 0.31}, "C9": {"Vzz_1e21_V_per_m2": 3.23, "asymmetry": 0.41}, "C10": {"Vzz_1e21_V_per_m2": 3.03, "asymmetry": 0.89}, "O1": {"Vzz_1e21_V_per_m2": -10.8, "asymmetry": 0.8, "isotope": "17O", "quadrupole_coupling_size_MHz": 6.69, "highest_NQR_line_MHz": 1.83}, "O2": {"Vzz_1e21_V_per_m2": 10.4, "asymmetry": 0.8, "isotope": "17O", "quadrupole_coupling_size_MHz": 6.42, "highest_NQR_line_MHz": 1.76}, "O3": {"Vzz_1e21_V_per_m2": 12.0, "asymmetry": 0.07, "isotope": "17O", "quadrupole_coupling_size_MHz": 7.41, "highest_NQR_line_MHz": 2.22}, "O4": {"Vzz_1e21_V_per_m2": -13.5, "asymmetry": 0.27, "isotope": "17O", "quadrupole_coupling_size_MHz": 8.33, "highest_NQR_line_MHz": 2.46}, "N1": {"Vzz_1e21_V_per_m2": -5.64, "asymmetry": 0.11, "Vzz_axis": "at 58° to its shortest bond (to C)", "isotope": "14N", "quadrupole_coupling_size_MHz": 2.79, "highest_NQR_line_MHz": 2.16}, "N2": {"Vzz_1e21_V_per_m2": -4.61, "asymmetry": 0.51, "Vzz_axis": "at 52° to its shortest bond (to C)", "isotope": "14N", "quadrupole_coupling_size_MHz": 2.28, "highest_NQR_line_MHz": 2.0}, "N3": {"Vzz_1e21_V_per_m2": -4.82, "asymmetry": 0.48, "Vzz_axis": "at 53° to its shortest bond (to C)", "isotope": "14N", "quadrupole_coupling_size_MHz": 2.38, "highest_NQR_line_MHz": 2.07}, "H1": {"Vzz_1e21_V_per_m2": 2.78, "asymmetry": 0.08, "isotope": "2H", "quadrupole_coupling_size_MHz": 0.192, "highest_NQR_line_MHz": 0.148}, "H2": {"Vzz_1e21_V_per_m2": 2.81, "asymmetry": 0.06, "isotope": "2H", "quadrupole_coupling_size_MHz": 0.194, "highest_NQR_line_MHz": 0.148}, "H3": {"Vzz_1e21_V_per_m2": 2.83, "asymmetry": 0.06, "isotope": "2H", "quadrupole_coupling_size_MHz": 0.195, "highest_NQR_line_MHz": 0.15}, "H4": {"Vzz_1e21_V_per_m2": 2.82, "asymmetry": 0.08, "isotope": "2H", "quadrupole_coupling_size_MHz": 0.195, "highest_NQR_line_MHz": 0.15}, "H5": {"Vzz_1e21_V_per_m2": 1.58, "asymmetry": 0.3, "isotope": "2H", "quadrupole_coupling_size_MHz": 0.109, "highest_NQR_line_MHz": 0.09}}}, "structure": {"cell": {"a": 5.039, "b": 19.83, "c": 10.337, "beta": 98.32}, "sites": [["Ag", "4a", 0, 0.0883, 0], ["Ag", "4a", 0.128, 0.275, 0.6564], ["C", "4a", 0.0466, 0.4564, 0.2461], ["C", "4a", 0.0533, 0.3338, 0.3019], ["C", "4a", 0.0624, 0.056, 0.5939], ["C", "4a", 0.1127, 0.248, 0.9904], ["C", "4a", 0.1331, 0.1554, 0.3214], ["C", "4a", 0.16, 0.2292, 0.3374], ["C", "4a", 0.1694, 0.1113, 0.6637], ["C", "4a", 0.3569, 0.2698, 0.4088], ["C", "4a", 0.421, 0.1067, 0.7401], ["C", "4a", 0.4247, 0.0098, 0.1749], ["O", "4a", 0.1791, 0.309, 1.0032], ["O", "4a", 0.2535, 0.1992, 0.0421], ["O", "4a", 0.3329, 0.1179, 0.3755], ["O", "4a", 0.4324, 0.3699, 0.7578], ["N", "4a", 0.1865, 0.004, 0.0982], ["N", "4a", 0.2846, 0.3354, 0.3854], ["N", "4a", 0.4715, 0.2297, 0.7722], ["H", "4a", 0.0216, 0.4413, 0.6785], ["H", "4a", 0.0557, 0.1578, 0.6539], ["H", "4a", 0.2426, 0.4642, 0.303], ["H", "4a", 0.372, 0.4401, 0.0306], ["H", "4a", 0.4823, 0.1472, 0.4282]], "relaxed_in": "r²SCAN+rVV10", "starting_structure": "a measured one from the Crystallography Open Database"}, "ground_state": {"method": "r²SCAN+rVV10", "program": "dft", "energy_above_hull_meV_per_atom": 222, "magnetic_order": "none"}, "notes_on_the_results": {"notes": ["By Löwdin's projections, N1's p orbital along the axis of Vzz holds 1.54 electrons, and the two across it 1.20 each on average; N2's p orbital along the axis of Vzz holds 1.51 electrons, and the two across it 1.24 each on average; N3's p orbital along the axis of Vzz holds 1.52 electrons, and the two across it 1.23 each on average. These counts move charge from anions to cations, so they compare only between sites with like neighbours, and to about 0.03 electron. In our tests such counts followed large changes of a gradient, but not always those of about 10%.", "Where the asymmetry is near 1, Vzz's sign and axis say little.", "The remaining notes are on the crystal's structure and ground state.", "Its volume ends 6% smaller than in the measured structure from which it began."]}, "run_times": {"this_property": ["r²SCAN+rVV10 single point with electric field gradients (48 atoms, 81 k-points): 39 s on 16 vCPUs (AMD EPYC).", "r²SCAN+rVV10 single point (48 atoms, 81 k-points): 56 s on 16 vCPUs (AMD EPYC).", "Together these used 25 vCPU-minutes."]}}